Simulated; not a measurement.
{"formula": "Bi8Se3", "space_group": "R-3m", "property": "surface energy and work function", "of": {"face": "(1 0 -1 1)", "termination": "Se, with Bi at 1.02 Å, Bi at 1.34 Å and Bi at 2.03 Å beneath it as cut"}, "method": {"name": "r²SCAN+rVV10 on a slab", "program": "dft", "known_error": "In our r²SCAN tests, work functions were 0.2 eV too low on average and up to 0.7 (37 faces of 16 crystals), and five elements' mean surface energies within 21% of measurement; compounds' are untested."}, "notes": ["The surface stress is rough: in our test on one face of a metal, it went from 0.8 to 1.9 N/m with the mesh and the thickness.", "Layers, chains or molecules can stay where the learned potential left them, with forces under the limit, so the outer atoms' moves are unsure.", "The cut isn't flat, but goes round some atoms.", "The cut breaks 4.2 Bi–Se (2.91 to 3.09 Å) and 3.2 Bi–Bi (3.03 Å) bonds per nm², besides 4.2 Bi–Bi (3.62 Å) and 4.2 Bi–Se (3.49 Å) contacts, for the two new faces together.", "The slab is bare and stoichiometric. A learned potential (PET-OMat) chose its cut and starting positions, from which r²SCAN+rVV10 relaxed it, with its middle held. A reconstruction may have been missed, and no other thickness was tried.", "The values leave out spin–orbit coupling."], "caution": "The crystal's structure or ground state is in some doubt; see the notes after the results.", "structure": {"cell": {"a": 4.368, "c": 64.606}, "sites": [["Bi", "6c", 0, 0, 0.0873], ["Bi", "6c", 0, 0, 0.1797], ["Bi", "6c", 0, 0, 0.3609], ["Bi", "6c", 0, 0, 0.4467], ["Se", "3a", 0, 0, 0], ["Se", "6c", 0, 0, 0.2833]], "relaxed_in": "r²SCAN+rVV10", "starting_structure": "a calculated one, made by putting other elements into a structure from the Materials Project or the Crystallography Open Database and relaxing it with the learned potential PET-OMat", "slab": {"atoms": 33, "thickness_A": 11.3, "surface_cell": {"a": 4.37, "b": 21.68, "gamma": 95.8}}}, "values": {"surface_energy_J_per_m2": 0.61, "work_function_eV": 4.41, "tensile_surface_stress_averaged_over_directions_N_per_m": 0.8, "outer_atoms_move_out_from_slab_middle_A": {"Se": -0.39}}, "ground_state": {"method": "r²SCAN+rVV10", "program": "dft", "energy_above_hull_meV_per_atom": 7, "magnetic_order": "none"}, "notes_on_the_results": {"notes": ["Another cut of this face gives 0.69 J/m².", "The remaining notes are on the crystal's structure and ground state.", "The ground state's bands, in r²SCAN+rVV10, touch or overlap only slightly, and that functional can close a real gap.", "Spin–orbit coupling takes the ground state's density of states at the Fermi level from 0.06 to 0.13 per eV per atom."]}, "run_times": {"this_property": ["The learned potential PET-OMat, first guess at the structure, which DFT may not use (11 atoms): 7 s on 4 vCPUs (AMD EPYC).", "The learned potential PET-OMat, screening and relaxations of candidate slabs, 3 runs (at most 128 atoms): from 74 s (1 face) to 6.2 min (15 faces) on 16 vCPUs, summing to 9.7 min.", "r²SCAN+rVV10 relaxation in a fixed cell, 7 runs (cell with vacuum): from 19 s (11 atoms, 81 k-points, 5 steps) to 11 min (66 atoms, 10 k-points, 12 steps) on 16 vCPUs, summing to 19 min.", "r²SCAN+rVV10 single point, 11 runs: from 6 s (11 atoms, 169 k-points, cell with vacuum) to 5.9 min (66 atoms, 21 k-points, cell with vacuum) on 16 vCPUs, summing to 14 min.", "Together these used 11 vCPU-hours.", "These runs were for 7 cuts of its faces together."]}}